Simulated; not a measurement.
{"formula": "Cu2V2O7", "space_group": "C2/c", "property": "vacancy", "of": {"defect": "V vacancy", "charge": 0}, "method": {"name": "r²SCAN supercell, relaxed in a fixed cell", "program": "dft", "known_error": "In 25 pure metals the vacancy's energy was 0.3 eV from the measured one on average and up to 1.1 eV off, and five vacancies other than O's in compounds with a gap were 0.2 to 1.1 eV too low; no alloy or metallic compound was checked, and of magnetic compounds only two oxides, whose O vacancies were 0.3 and 0.9 eV too high."}, "notes": ["Those differ slightly, which adds to the error of any difference between the runs, and can by itself fail a check.", "It is in an antiferromagnetic supercell of 88 atoms that repeats every 10.4 Å.", "In the compound the chemical potential of V is at most its element's, and wherever it is lower, the vacancy costs less by as much.", "Only the neutral defect was calculated, though in a crystal with a gap a charged one may cost less.", "The remaining notes are on the crystal's structure and ground state.", "r²SCAN can choose the wrong magnetic order, or give one to a crystal that really has none."], "caution": "The crystal's structure or ground state is in some doubt; see the notes after the results.", "values": {"formation_energy_with_its_atom_put_in_its_element_eV": 11.51, "the_same_with_no_atom_moved_eV": 15.49, "element_as": "bcc V (space group Im-3m)", "change_of_net_moment_muB": 1.0}, "structure": {"cell": {"a": 7.75, "b": 7.95, "c": 10.088, "beta": 109.86}, "sites": [["Cu", "8f", 0.1889, 0.0714, 0.4855], ["V", "8f", 0.221, 0.2797, 0.7861], ["O", "4e", 0, 0.6304, 0.25], ["O", "8f", 0.1237, 0.0903, 0.1023], ["O", "8f", 0.2256, 0.0951, 0.8628], ["O", "8f", 0.2395, 0.2511, 0.3731]], "relaxed_in": "r²SCAN", "starting_structure": "a measured one from the Crystallography Open Database"}, "ground_state": {"method": "r²SCAN", "program": "dft", "energy_above_hull_meV_per_atom": 0, "magnetic_order": "antiferromagnetic"}, "notes_on_the_results": {"notes": ["Relaxing moves the nearest atoms: 4 O by between 0.54 Å inwards and 0.37 Å outwards. That counts only the distance from the site, and the whole move is up to 2.28 Å. The distances that shorten by 0.4 Å or more, to under 3.6 Å, are 1 O–V from 4.48 to 2.02 Å, 1 O–O from 2.77 to 1.27 Å, 1 O–O from 2.81 to 1.43 Å, 1 Cu–V from 3.69 to 3.29 Å, 2 Cu–O from 3.34 to 2.83 Å, 1 Cu–O from 4.63 to 2.87 Å and 18 more, which may include new bonds. Further out, 2 Cu move by 0.6 to 1.1 Å.", "The crystal's gap in r²SCAN is 1.37 eV, and the vacancy leaves 4.0 electrons in it, about 0.4 eV above the valence band. Its empty levels lie down to about 0.2 eV under the conduction band, and further filled levels lie up to about 0.2 eV above the valence band.", "A learned potential (PET-OMat) gave DFT its first guess. It also pushed the atoms around this vacancy to look for other minima, and the lowest that it reached in that way led DFT to a higher form. Six further starting structures for DFT had a new bond or two between the vacancy's anions. One of those gave the lowest form. Also relaxed: the same site from a pushed guess, 0.17 eV higher (its largest move is O's 1.99 Å and its shortest new contact is O–O at 1.32 Å); the same site from its first guess, 0.22 eV higher (its largest move is O's 1.41 Å, its shortest new contact is O–O at 1.21 Å and its highest filled level lies about 0.4 eV above the valence band); the same site from a starting structure with bonded anions, 0.39 eV higher (its largest move is O's 1.21 Å, its shortest new contact is O–O at 1.21 Å and its highest filled level lies about 1.2 eV above the valence band); the same site from a starting structure with bonded anions, 0.90 eV higher; the same site from a starting structure with bonded anions, 1.42 eV higher; the same site from a starting structure with bonded anions, 1.74 eV higher; the same site from the undistorted crystal, 2.86 eV higher.", "The remaining notes are on the crystal's structure and ground state.", "Without a U, the gap in r²SCAN of a compound with moments on an open d shell can be several times too narrow."]}, "run_times": {"this_property": ["The learned potential PET-OMat, relaxations of a supercell with a vacancy (87 atoms, 1 defect position): 4.8 min on 16 vCPUs (AMD EPYC).", "r²SCAN relaxation in a fixed cell, 8 runs (9 k-points, spin-polarised): from 2.7 min (87 atoms, 6 steps) to 11 min (87 atoms, 16 steps) on 16 vCPUs (AMD EPYC), summing to 51 min.", "r²SCAN single point, 4 runs (spin-polarised): from 32 s (22 atoms, 72 k-points) to 2.7 min (87 atoms, 9 k-points) on 16 vCPUs (AMD EPYC), summing to 7.5 min.", "r²SCAN single point (22 atoms, 36 k-points, spin-polarised): 35 s on 4 vCPUs (AMD EPYC).", "r²SCAN single point, 2 runs (87 atoms, 9 k-points, spin-polarised): 5.7 to 6.7 min each on 16 vCPUs (AMD EPYC).", "r²SCAN relaxation in a fixed cell, 2 runs (87 atoms, 9 k-points, spin-polarised): 48 min (17 steps) and 90 min (31 steps) on 16 vCPUs (AMD EPYC).", "r²SCAN relaxation in a fixed cell (87 atoms, 9 k-points, spin-polarised, 16 steps): 2.4 h on 32 vCPUs (AMD EPYC).", "r²SCAN relaxation in a fixed cell, with its SCF unconverged (87 atoms, 9 k-points, spin-polarised, 19 steps): 79 min on 16 vCPUs (AMD EPYC).", "Together these used 156 vCPU-hours.", "Its runs, timed or not, include those on the perfect crystal, but not any shared ones behind its element's energy."]}}